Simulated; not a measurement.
{"reaction": "Mg(SiH3)Cl → MgCl + SiH3", "what": "Loss of SiH3 from chloro(silyl)magnesium as a radical, in the gas", "ligands": {"SiH3": "silyl"}, "about": "Each species is calculated as one uncharged molecule in vacuum, in its lowest form found, whatever its form in a real solid, liquid or vapour. Molecules are chosen to fill series, and some have never been made.", "series": ["Loss of SiH3 from M(SiH3)Cl as a radical, in the gas", "Loss of X from MgClX as a radical, in the gas", "Loss of SiH3 from Mg(SiH3)Z as a radical, in the gas"], "method": {"program": "Our DFT code, in Gaussian basis sets, with all electrons and scalar relativity (X2C).", "structures": "Shapes, conformers and spins were searched with the learned potential OrbMol-v2. The lowest few of each spin were then relaxed in PBE0-D3(BJ), which also gave the harmonic vibrations. That used x2c-TZVPPall on C and H, and the energies' basis on other atoms.", "energies": "Single points on those structures, each with a search for lower electronic states, in x2c-TZVPPall (quadruple zeta from K on) with added diffuse functions, and with no counterpoise correction. Open shells are unrestricted, and so is a singlet where that lowers it. Each species has the spin that is lowest in ωB97M-V, which is the main method. ωB97M(2) is a double hybrid.", "CCSD(T)": "On restricted Hartree–Fock orbitals, in x2c-TZVPPall, plus MP2's change on going to x2c-QZVPPall with added diffuse functions. Hf to Hg instead have cc-pwCVTZ-PP and cc-pwCVQZ-PP, with core potentials. The valence is correlated, with any shells just under it, and the rest is frozen. It isn't extrapolated to a complete basis.", "ωB97M-V in PySCF": "A repeat in a second code, PySCF, on the same structures, in def2-TZVPPD, which has core potentials beyond Kr and otherwise no relativity.", "thermal_terms": "An ideal gas at 1 bar, of rigid rotors with PBE0-D3(BJ)'s unscaled harmonic vibrations. The entropy of modes under about 100 cm⁻¹ is damped by Grimme's formula. Only one conformer counts, so entropies and free energies of floppy molecules are rough. All the methods share these terms, and the spin–orbit shift.", "charges_and_bond_orders": "Intrinsic charges and spin populations come from our DFT code's own form of intrinsic atomic orbitals, and bond orders are Wiberg–Mayer indices in similar orbitals.", "spin_orbit_coupling": "Only degenerate radicals' first-order lowering is counted, from their PBE0 orbitals, or for a free atom from our DFT code's built-in PBE atom."}, "check_against_measurements": "This reaction counts as unchecked, as the check had too few cases like it. On 36 measured main-group bond enthalpies (nearly all to H, halogens or alkyls, and none of them to Ga or In), ωB97M-V is off by a mean of 10 kJ/mol (3.1%), and passes the marks that were set beforehand.", "check_of_the_search": "Of 139 random reactions that were searched again, with 2.5 times the effort and other random starts, 0 of 263 species and 2 of 32 saddles came out over 4 kJ/mol lower. The largest fall in a barrier was 41 kJ/mol (13%). The reaction enthalpies moved by a mean of 0.1 kJ/mol (0.04%). That leaves out 1 whose repeat hadn't ended.", "products_less_reactants": {"enthalpy_at_298_K_kJ_per_mol": {"ωB97M-V": 256.3, "PBE0-D3(BJ)": 238.9, "r²SCAN-D4": 227.9, "ωB97M(2)": 238.6, "CCSD(T)": 248.4, "ωB97M-V in PySCF": 255.7}, "agreement": "The 6 values agree on its sign. They span 28 kJ/mol, or 11% of ωB97M-V's.", "its_parts_kJ_per_mol": {"ωB97M-V electronic energy": 262.2, "spin–orbit shift": 0.0, "PBE0-D3(BJ) zero-point energy": -7.9, "heating to 298 K": 2.1}, "PBE0-D3(BJ)_entropy_at_298_K_J_per_mol_K": 143, "ωB97M-V_Gibbs_energy_at_1_bar_kJ_per_mol": {"298 K": 214, "500 K": 184, "700 K": 155}, "D3(BJ)_dispersion's_part_of_PBE0's_value_kJ_per_mol": 3.4}, "the_broken_bond_in_PBE0-D3(BJ)": {"ligand": "SiH3", "distances_Å": {"Mg–Si": 2.554}, "bond_order": 0.69, "relaxed_force_constant_N_per_m": 102, "ligand's_intrinsic_charge_e": -0.52, "ligand's_Bader_charge_e": -0.66, "electronic_energy_to_part_the_unrelaxed_fragments_kJ_per_mol": 248, "their_relaxation_afterwards_kJ_per_mol": {"the rest": 0, "the ligand": -4}}, "ceilings_on_the_rate": {"method": "A rough ceiling, as no path was searched: the equilibrium constant, times the rate at which the two products would rejoin if every collision of hard spheres 5 Å across did so, and at most kT/h. A barrier to rejoining, a change of spin or the need to line up makes the real rate lower, perhaps by powers of ten. It's the forward rate alone, in the high-pressure limit, so a small molecule at a reactor's pressure can be far slower, and a surface far faster. The rates aren't checked against measurements, and an error of 10 kJ/mol changes one 8-fold at 300 °C. The methods share their entropies, whose error can be tenfold too, and isn't in the spread.", "200 °C": {"log10_of_the_rate_per_s": {"ωB97M-V": -10.8, "PBE0-D3(BJ)": -8.9, "r²SCAN-D4": -7.7, "ωB97M(2)": -8.9, "CCSD(T)": -9.9}, "spread_across_methods_in_powers_of_ten": 3.1, "in_ωB97M-V": {"set_by": "the products' parting", "ΔH_kJ_per_mol": 255, "log10_of_the_prefactor_of_exp(−ΔH/RT)_per_s": 17.3}}, "300 °C": {"log10_of_the_rate_per_s": {"ωB97M-V": -5.9, "PBE0-D3(BJ)": -4.3, "r²SCAN-D4": -3.3, "ωB97M(2)": -4.3, "CCSD(T)": -5.2}, "spread_across_methods_in_powers_of_ten": 2.6, "in_ωB97M-V": {"set_by": "the products' parting", "ΔH_kJ_per_mol": 254, "log10_of_the_prefactor_of_exp(−ΔH/RT)_per_s": 17.2}}, "400 °C": {"log10_of_the_rate_per_s": {"ωB97M-V": -2.5, "PBE0-D3(BJ)": -1.1, "r²SCAN-D4": -0.3, "ωB97M(2)": -1.1, "CCSD(T)": -1.9}, "spread_across_methods_in_powers_of_ten": 2.2, "in_ωB97M-V": {"set_by": "the products' parting", "ΔH_kJ_per_mol": 253, "log10_of_the_prefactor_of_exp(−ΔH/RT)_per_s": 17.2}}}, "species": [{"species": "Mg(SiH3)Cl", "name": "chloro(silyl)magnesium", "formula": "H3ClMgSi", "spin": "singlet", "starts_relaxed": {"by the learned potential": 24, "by DFT, until clearly higher": 3}, "in_PBE0-D3(BJ)": {"bonds_to_the_centre": [{"ligand": "SiH3", "count": 1, "distances_Å": {"Mg–Si": 2.554}, "bond_order": 0.69, "relaxed_force_constant_N_per_m": 102, "ligand's_intrinsic_charge_e": -0.52}, {"ligand": "Cl", "count": 1, "distances_Å": {"Mg–Cl": 2.19}, "bond_order": 0.31, "relaxed_force_constant_N_per_m": 192, "ligand's_intrinsic_charge_e": -0.83}], "angles_degrees": {"Cl–Mg–Si": [180]}, "centre's_charge_e": {"intrinsic": 1.35, "Bader": 1.52}, "dipole_moment_D": 1.54, "highest_filled_level_eV": -7.52, "orbital_gap_eV": 6.21, "zero_point_energy_kJ_per_mol": 66.0, "entropy_at_298_K_J_per_mol_K": 308, "strongest_harmonic_infrared_bands_[cm⁻¹,km/mol]": [[531, 116], [840, 267], [940, 84], [2179, 73], [2190, 179]], "atoms_Å": "Mg 0.000 0.000 0.000; Si -0.923 1.228 -2.040; H -1.045 2.696 -1.802; H -0.052 1.060 -3.239; H -2.280 0.742 -2.423; Cl 0.790 -1.052 1.750"}}, {"species": "MgCl", "name": "magnesium monochloride", "formula": "ClMg", "spin": "doublet", "⟨S²⟩_in_ωB97M-V": 0.751, "starts_relaxed": {"by the learned potential": 8, "by DFT, until clearly higher": 1}, "in_PBE0-D3(BJ)": {"bonds_to_the_centre": [{"ligand": "Cl", "count": 1, "distances_Å": {"Mg–Cl": 2.211}, "bond_order": 0.33, "relaxed_force_constant_N_per_m": 173, "ligand's_intrinsic_charge_e": -0.87}], "centre's_charge_e": {"intrinsic": 0.87, "Bader": 0.87}, "centre's_intrinsic_spin_population": 0.88, "dipole_moment_D": 3.41, "highest_filled_level_eV": -5.79, "orbital_gap_eV": 2.95, "zero_point_energy_kJ_per_mol": 2.7, "entropy_at_298_K_J_per_mol_K": 234, "strongest_harmonic_infrared_bands_[cm⁻¹,km/mol]": [[452, 73]], "atoms_Å": "Mg 0.000 0.000 0.000; Cl 0.024 0.766 2.074"}}, {"species": "SiH3", "name": "silyl radical", "formula": "H3Si", "smiles": "[SiH3]", "spin": "doublet", "⟨S²⟩_in_ωB97M-V": 0.751}], "run_times": ["search over shapes, conformers and spins, with the learned potential OrbMol-v2, 3 runs (2 to 6 atoms): 11 to 18 s each on 4 vCPUs (AMD EPYC).", "PBE0-D3(BJ) relaxations and vibrations, in our DFT code, 3 runs (2 to 6 atoms): 9 to 98 s each on 4 vCPUs (AMD EPYC).", "single points in four functionals, with PBE0's charges and bond orders, in our DFT code, 3 runs (2 to 6 atoms): 11 to 34 s each on 4 vCPUs (AMD EPYC).", "CCSD(T) in a triple-zeta basis, and MP2 in a quadruple-zeta one, in our DFT code (6 atoms): 14 s on 8 vCPUs (AMD EPYC).", "CCSD(T) in a triple-zeta basis, and MP2 in a quadruple-zeta one, in our DFT code, 2 runs (2 to 4 atoms): 4 to 9 s each on 4 vCPUs (AMD EPYC).", "PBE0-D3(BJ) single points of the two unrelaxed fragments, in our DFT code (2 atoms): 6 s on 4 vCPUs (AMD EPYC)."]}